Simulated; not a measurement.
{"formula": "Cu2CdGeTeS3", "space_group": "Cm", "property": "point defect", "of": {"defect": "N on S's site", "site": ["S", "2a", 0.8784, 0, 0.7346]}, "method": {"name": "HSE06 supercell at one k-point, with the atoms held where r²SCAN left them after a search in PBEsol, and corrected for its size", "program": "VASP 6.6.1, with our DFT code for the band gap and the permittivities, and pydefect 0.10.1 for the correction"}, "notes": ["VASP then ran HSE06 on three of the defect's structures and on the perfect cell, with the atoms held. Those are the states that were stable in r²SCAN or might become so, and the hybrid hasn't tested any other charge. The valence-band top is the perfect cell's highest level, moved by r²SCAN's step from its k-point to the true top, and the gap of 1.2 eV is HSE06's by our DFT code. These values leave out spin–orbit coupling, which hardly changes the ground state's gap.", "Only the nearest neighbours are listed, so longer bonds may be left out.", "The remaining notes are on the crystal's structure and ground state.", "r²SCAN puts Cu's and Ag's filled d levels too high, so such a compound's gap is typically 0.6 to 1.1 eV too narrow, and can close."], "caution": "Some of these results are doubtful; see the notes after them.", "structure": {"cell": {"a": 8.033, "b": 7.992, "c": 6.672, "beta": 125.58}, "sites": [["Cu", "4b", 0, 0.2234, 0], ["Cd", "2a", 0.4881, 0, 0.4547], ["Ge", "2a", 0.9656, 0, 0.4669], ["Te", "2a", 0.3575, 0, 0.7596], ["S", "2a", 0.8784, 0, 0.7346], ["S", "4b", 0.3474, 0.2754, 0.2073]], "relaxed_in": "r²SCAN", "starting_structure": "a calculated one from the Open Quantum Materials Database"}, "values": {"host_band_gap_eV": 1.2, "stable_charges": [0, -1], "transition_levels": [{"charges": "0/-1", "above_valence_band_eV": 0.71, "below_conduction_band_eV": 0.49}]}, "ground_state": {"method": "r²SCAN", "program": "our DFT code", "energy_above_hull_meV_per_atom": 41, "magnetic_order": "none"}, "notes_on_the_results": {"notes": ["Charges from +1 to −1 were calculated, in a supercell of 48 atoms whose images lie 10.4 Å apart. There, at one mean-value k-point, away from Γ, VASP relaxed eleven defect structures with PBEsol, and then, with r²SCAN, the best at each charge that the defect held. A relaxation stops, often at its first step in the second functional, once it is predicted to gain under 4 meV more in the first or 8 meV in the second, and that gain is counted. One that runs out of steps may have up to 50 meV left. The size correction (after Kumagai and Oba) uses a static permittivity of 11.2 to 11.7 by axis, from our DFT code's perturbation theory with r²SCAN. That functional gives this crystal a direct gap of only 0.50 eV, so the permittivity is a rough one, from a coarse k-mesh that avoids the points of high symmetry. Of two sites it is on the one that is lowest at a charge of −1, by 0.11 eV in PBEsol. Its other charges were started only there, and on another site its levels may differ.", "As the Fermi level rises through the gap, the defect's charge goes from 0 to −1. (0/−1) lies 0.71 eV above the valence-band top and 0.49 eV below the conduction-band bottom. No positive state was found to be stable in the gap.", "Counting from the valence-band top, the study from r²SCAN's energies, in the same gap, has (0/−1) at 0.89 eV.", "At a charge of −1, it has 1 Ge at 1.83 Å, 2 Cu at 1.99 Å and 1 Cd at 2.19 Å, where S had 1 Ge at 2.27 Å, 2 Cu at 2.29 Å and 1 Cd at 2.55 Å. At a charge of 0, with one unpaired electron and 72% of the atoms' spin on two Cu and one N, it has 1 Ge at 1.85 Å, 2 Cu at 1.90 Å and 1 Cd at 2.25 Å, where S had 1 Ge at 2.27 Å, 2 Cu at 2.29 Å and 1 Cd at 2.55 Å, and lies 0.4 Å off the site, and 2 Cu atoms have moved 0.9 Å towards the defect's site."], "on_the_method": {"known_error": "Only two deep acceptors' levels were checked, which were 0.06 and 0.13 eV deeper than measured."}}, "run_times": {"this_property": ["Our DFT code, r²SCAN single point (8 atoms, 60 k-points): 6 s on 4 vCPUs (AMD EPYC).", "Our DFT code, HSE06 single point with band energies (8 atoms, 80 k-points, bands at 1 k-point): 44 s on 16 vCPUs (AMD EPYC).", "Our DFT code, r²SCAN single point with band energies (8 atoms, 5×5×5 k-mesh, bands at 4 k-points): 11 s on 4 vCPUs (AMD EPYC).", "Our DFT code, r²SCAN DFPT permittivity and Born charges with their ground state (8 atoms, 48 k-points): 69 s on 16 vCPUs (AMD EPYC).", "Our DFT code, r²SCAN DFPT Γ-point phonons with their ground state (8 atoms, 48 k-points): 9.9 min on 16 vCPUs (AMD EPYC).", "pydefect, finite-size charge corrections, 17 runs: 2 to 4 s each on 4 vCPUs, summing to 45 s.", "Its runs, timed or not, include those on the perfect crystal, and the semilocal search for the defect's structures."]}}